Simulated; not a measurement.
{"film": "amorphous SiOCN with 11% H", "guest": "Pb", "charge": "0", "method": "Plane-wave PAW DFT in our DFT code, at Γ, in fixed periodic cells with one added atom of the guest. Many starts were proposed by a learned potential, and r²SCAN found every structure here, with a cutoff of 330 eV, coarse grids and a held total spin. Energies are single points at those structures, with a free spin and the program's search for lower electronic states, in r²SCAN, r²SCAN+rVV10 and PBEsol at 570 eV, and in HSE06 and DD-PBE0 at 510 eV. (The cutoffs are smooth, and the program's warnings quote their upper ends, 10% higher.) Another method may prefer another site, spin or path than r²SCAN's. DD-PBE0 is PBE0 with 1/ε∞ of exact exchange, here 0.36. A full shell with a wide gap was tested for a magnetic state only in r²SCAN. There is no spin–orbit coupling, and no thermal or zero-point term. A cell's highest filled and lowest empty Kohn–Sham levels are given where they lie at the guest, shifted for its images, which can put them outside the gap.", "cells": "The film is modelled by 5 periodic cells, with no surface, which were chosen from 12 for a low energy and a wide gap. Each was built from chosen groups, with no dangling bond, by Wooten, Winer and Weaire's bond switching on our own rough springs, at a chosen 2.25 g/cm³, so its chemistry is assumed, and a deposited film has more defects. The learned potential PET-MAD-S 1.6 then relaxed each, with or without a brief anneal, and kept whichever of 40 or more local disturbances lowered it, and r²SCAN+rVV10 relaxed it to zero stress. This record uses 3 of them.", "check_against_measurements": "This film and charge haven't been checked. In the method's main check, which it missed, singly charged ions' barriers in SiO₂ and As₂Se₃ were about a quarter too low. Six looser comparisons were from 56% too low to 31% too high, and four disputed or doubtful measurements were missed by factors of 2 to 9.", "known_errors": "Cells' barriers scatter by a median 21% of their mean. A missed chain leaves a barrier too high, and a missed site too low. Searched twice as hard from another seed, 11 barriers under 2.8 eV moved by a mean of 7% (37% at worst). Higher ones are usually too high: 11 moved by a mean of 12% (39% at worst), mostly downwards. The RPA, at r²SCAN's structures, differed from 113 full shells' barriers by a mean of 4%, and VASP's r²SCAN from 14 barriers by 1%. In cells four times as large, 9 barriers at charge +1 moved by a mean of 1.4%, and 3 other saddles weren't found again. Real films have rarer and deeper traps, and other defects, than a few small cells do.", "film_alone": {"atoms_in_a_cell": {"Si": 40, "O": 40, "N": 18, "C": 10, "H": 14}, "density_g_per_cm3": 2.35, "r²SCAN_permittivity_at_Γ_as_a_median_of_three_cells": {"static": 4.79, "optical": 2.75}, "gap_at_Γ_eV": {"r²SCAN": 4.75, "r²SCAN+rVV10": 4.66, "PBEsol": 4.15, "HSE06": 5.63, "DD-PBE0": 7.36}}, "definitions": "A cell's barrier is the highest top on the lowest chain of hops found that takes the guest from its lowest site to a site at least 10 Å away, and counts from the lowest site. The search, in r²SCAN, pulled the guest from the low sites in many directions, ran elastic bands between some of them, converged the saddles that mattered, and relaxed to both sides of each. The other methods were run only at the first site and r²SCAN's one or two highest tops, so they can miss their own highest. It's that atom's own barrier, with no field and no other defect. The charge is the whole cell's, and the barrier has no correction for its images. The film's strain energy is that of its atoms as they stand, with the guest taken away, over the untouched film. Its lasting change compares the last site with the first, each emptied and relaxed. Two of the film's atoms count as bonded up to 0.33 Å over their covalent radii's sum, unless both are Si, Ge, B or P and they share two or more N, O or C neighbours. A bond is listed as broken or made only if their distance also changes by over 0.5 Å, and a metal's contacts with metals, Si or Ge aren't listed.", "this_charge's_mean_energy_over_the_stablest_at_mid-gap_eV": {"r²SCAN": 0.0, "HSE06": 0.0}, "mean_barrier_eV": {"r²SCAN": 2.61, "r²SCAN+rVV10": 2.58, "PBEsol": 2.46, "HSE06": 2.72, "DD-PBE0": 2.81}, "methods_spread_percent_of_r²SCAN's": 13, "methods_agree_on_the_cells'_order": true, "rates": {"about": "log₁₀ of the rate a second of such a move, from each method's mean barrier, with an assumed prefactor of 10¹³ a second, no field, and the film and the charge unchanged. An error of 0.2 eV is 1.5 powers of ten at 400 °C.", "100 °C": {"r²SCAN": -22.3, "r²SCAN+rVV10": -21.8, "PBEsol": -20.2, "HSE06": -23.7, "DD-PBE0": -25.0, "r²SCAN's_slowest_and_fastest_cells": [-31.3, -17.4]}, "400 °C": {"r²SCAN": -6.5, "r²SCAN+rVV10": -6.3, "PBEsol": -5.4, "HSE06": -7.4, "DD-PBE0": -8.0, "r²SCAN's_slowest_and_fastest_cells": [-11.6, -3.8]}}, "by_cell": {"cell 1": {"search": "153 pulls and 8 bands met 51 sites and 10 converged saddles, in 4,537 force calls, of which the last 3,767 gained little or nothing.", "barrier_eV": {"r²SCAN": 2.3, "r²SCAN+rVV10": 2.28, "PBEsol": 2.17, "HSE06": 2.35, "DD-PBE0": 2.4}, "r²SCAN": {"lowest_site": {"film's_bonds_changed": {"broken": {"N–H": 1}}, "neighbours_Å": "H 1.85, N 2.26", "guest's_Bader_charge_e": 1.01, "cell's_moment_μB": 0, "highest_filled_level": {"over_the_film's_valence_edge_eV": 0.49, "share_on_the_guest": 0.36}, "lowest_empty_level": {"over_the_film's_valence_edge_eV": 4.11, "share_on_the_guest": 0.53}, "film's_strain_energy_eV": 5.13, "atoms_within_3.6_Å_of_the_guest_xyz": "H 1.29 0.73 1.10; N -1.43 1.69 0.46; O 1.60 1.10 -2.10; H -2.79 -0.39 -1.67; H 1.25 -0.52 3.13; Si -2.93 1.76 -0.36; O 3.25 -0.73 -1.23; Si -1.26 2.98 1.56"}, "highest_top": {"distance_from_the_lowest_site_Å": 7.9, "film's_bonds_changed_since_then": "none", "neighbours_Å": "H 1.83, O 2.40", "guest's_Bader_charge_e": 1.14, "cell's_moment_μB": 0, "lowest_empty_level": {"over_the_film's_valence_edge_eV": 2.66, "share_on_the_guest": 0.56}, "film's_strain_energy_eV": 6.25, "atoms_within_3.6_Å_of_the_guest_xyz": "H 1.57 -0.86 -0.35; O 0.84 1.66 -1.51; H -0.25 0.85 2.76; H 0.97 -1.84 -2.10; O -0.84 -3.11 -0.04; N 0.36 1.66 2.87; H -3.08 -1.34 0.04; N 2.86 1.86 0.43; Si 2.45 2.10 -1.22; H 2.32 2.44 1.06"}, "hops": [{"top_eV": 1.04, "neighbours_at_the_top_Å": "H 1.86, N 2.23", "next_site_eV": -0.02, "neighbours_there_Å": "H 1.86, N 2.25", "guest_moves_Å": 0.4, "film's_largest_move_Å": 3.2, "lesser_sites_passed": 1}, {"top_eV": 2.3, "neighbours_at_the_top_Å": "H 1.83, O 2.40", "next_site_eV": 1.56, "neighbours_there_Å": "H 1.89, O 2.60, O 2.63", "guest_moves_Å": 9.4, "film's_largest_move_Å": 6.9, "lesser_sites_passed": 2}, {"top_eV": 1.86, "neighbours_at_the_top_Å": "H 1.90", "next_site_eV": 0.0, "neighbours_there_Å": "H 1.85, N 2.26", "guest_moves_Å": 4.2, "film's_largest_move_Å": 3.8}], "film's_bonds_changed_at_the_end": "none", "lasting_change_in_the_film_eV": 0.0}}, "cell 2": {"search": "165 pulls and 1 bands met 66 sites and 10 converged saddles, in 5,536 force calls, of which the last 3,948 gained little or nothing.", "barrier_eV": {"r²SCAN": 2.25, "r²SCAN+rVV10": 2.18, "PBEsol": 1.99, "HSE06": 2.38, "DD-PBE0": 2.4}, "r²SCAN": {"lowest_site": {"film's_bonds_changed": {"broken": {"N–H": 1}}, "neighbours_Å": "H 1.87, N 2.29", "guest's_Bader_charge_e": 1.03, "cell's_moment_μB": 0, "highest_filled_level": {"over_the_film's_valence_edge_eV": 0.21, "share_on_the_guest": 0.26}, "lowest_empty_level": {"over_the_film's_valence_edge_eV": 3.41, "share_on_the_guest": 0.55}, "film's_strain_energy_eV": 5.16, "atoms_within_3.6_Å_of_the_guest_xyz": "H 0.14 1.83 -0.35; N 1.93 -0.51 -1.12; O 2.67 1.00 0.85; H -0.51 -2.86 0.87; H -2.08 1.49 -1.79; Si 3.22 0.48 -0.61; Si 1.84 -0.67 -2.79; O -1.31 -0.50 -3.12; N 0.93 -1.10 3.10; H 1.79 -0.59 2.92"}, "highest_top": {"distance_from_the_lowest_site_Å": 5.6, "film's_bonds_changed_since_then": "none", "neighbours_Å": "H 1.85, O 2.56, O 2.72", "guest's_Bader_charge_e": 1.17, "cell's_moment_μB": 0, "lowest_empty_level": {"over_the_film's_valence_edge_eV": 3.15, "share_on_the_guest": 0.52}, "film's_strain_energy_eV": 6.39, "atoms_within_3.6_Å_of_the_guest_xyz": "H -1.57 -0.94 -0.30; O 0.95 -0.15 -2.37; O -0.45 -1.37 2.31; H -2.10 0.09 -1.82; O 0.71 0.95 2.58; O -1.19 2.59 0.12; C -1.61 0.87 -2.39; Si -0.64 0.13 2.95; N -2.03 0.71 2.13; H -1.38 -2.72 -0.11; H -2.03 1.67 1.82; Si -1.45 2.51 -1.51; Si -0.22 0.24 -3.50; Si 2.53 -0.67 -2.36"}, "hops": [{"top_eV": 1.47, "neighbours_at_the_top_Å": "H 1.85, N 2.68, O 2.70", "next_site_eV": 1.13, "neighbours_there_Å": "H 1.88, O 2.68", "guest_moves_Å": 3.5, "film's_largest_move_Å": 3.0}, {"top_eV": 1.51, "top_is": "the highest point of a pull or a band, as no saddle converged", "neighbours_at_the_top_Å": "H 1.80, O 2.67", "next_site_eV": 1.06, "neighbours_there_Å": "H 1.85, O 2.55", "guest_moves_Å": 0.4, "film's_largest_move_Å": 4.1}, {"top_eV": 2.25, "neighbours_at_the_top_Å": "H 1.85, O 2.56, O 2.72", "next_site_eV": 1.41, "neighbours_there_Å": "H 1.85, N 2.53, O 2.57", "guest_moves_Å": 4.9, "film's_largest_move_Å": 4.7, "lesser_sites_passed": 2}, {"top_eV": 1.64, "top_is": "the highest point of a pull or a band, as no saddle converged", "neighbours_at_the_top_Å": "H 1.83, O 2.43, N 2.76", "next_site_eV": 0.12, "neighbours_there_Å": "H 1.86, N 2.32, N 2.73", "guest_moves_Å": 4.6, "film's_largest_move_Å": 1.7}], "film's_bonds_changed_at_the_end": "none", "lasting_change_in_the_film_eV": 0.0}}, "cell 3": {"search": "3 paths that a learned potential proposed, 768 pulls (34 of them drawing together atoms of the film that had lost a bond) and 32 bands met 117 sites and 40 converged saddles, in 24,745 force calls, of which the last 14,166 gained little or nothing.", "barrier_eV": {"r²SCAN": 3.28, "r²SCAN+rVV10": 3.27, "PBEsol": 3.22, "HSE06": 3.42, "DD-PBE0": 3.62}, "r²SCAN": {"lowest_site": {"film's_bonds_changed": {"broken": {"Si–C": 1}}, "neighbours_Å": "C 2.30, Si 2.81", "guest's_Bader_charge_e": 0.75, "cell's_moment_μB": 0, "highest_filled_level": {"over_the_film's_valence_edge_eV": 1.13, "share_on_the_guest": 0.36}, "lowest_empty_level": {"over_the_film's_valence_edge_eV": 3.79, "share_on_the_guest": 0.55}, "film's_strain_energy_eV": 2.47, "atoms_within_3.6_Å_of_the_guest_xyz": "C -0.43 0.44 -2.22; H -0.93 1.40 -2.24; Si -0.57 2.56 1.00; H -1.05 -0.35 -2.63; O -2.62 -1.02 1.06; H 0.09 -2.45 1.91; O 2.40 0.55 -1.94; Si 1.16 0.54 -3.06; O -0.40 2.11 2.62; O 1.15 0.00 3.26"}, "highest_top": {"distance_from_the_lowest_site_Å": 2.2, "film's_bonds_changed_since_then": "none", "neighbours_Å": "H 2.34", "guest's_Bader_charge_e": 0.51, "cell's_moment_μB": 0.0, "guest's_Hirshfeld_moment_μB": 0.43, "lowest_empty_level": {"over_the_film's_valence_edge_eV": 3.48, "share_on_the_guest": 0.61}, "film's_strain_energy_eV": 1.45, "atoms_within_3.6_Å_of_the_guest_xyz": "H 0.37 2.23 0.60; C -0.10 2.63 -0.33; H -1.17 2.49 -0.37; H -0.20 -0.58 2.75; O -2.83 -0.93 -0.06; Si 1.00 2.53 -1.85; O 0.64 1.40 -3.02; O -2.73 0.94 1.98; O 2.45 2.35 -1.09"}, "hops": [{"top_eV": 3.28, "neighbours_at_the_top_Å": "H 2.34", "next_site_eV": 2.13, "neighbours_there_Å": "none (the nearest is O at 2.75)", "guest_moves_Å": 4.1, "film's_largest_move_Å": 2.4, "lesser_sites_passed": 1}, {"top_eV": 2.46, "neighbours_at_the_top_Å": "O 2.66", "next_site_eV": 2.21, "neighbours_there_Å": "O 2.19, O 2.61, Si 2.65", "guest_moves_Å": 2.0, "film's_largest_move_Å": 0.9}, {"top_eV": 2.68, "neighbours_at_the_top_Å": "Si 2.69, O 2.69", "next_site_eV": 2.01, "neighbours_there_Å": "O 2.25, O 2.54, Si 2.69", "guest_moves_Å": 2.6, "film's_largest_move_Å": 0.9}, {"top_eV": 2.98, "top_is": "the highest point of a pull or a band, as no saddle converged", "neighbours_at_the_top_Å": "O 2.59", "next_site_eV": 2.47, "neighbours_there_Å": "O 2.52, O 2.71", "guest_moves_Å": 2.9, "film's_largest_move_Å": 1.0}, {"top_eV": 2.9, "neighbours_at_the_top_Å": "O 2.45, O 2.58, N 2.66", "next_site_eV": 2.54, "neighbours_there_Å": "N 2.29, O 2.35, Si 2.65", "guest_moves_Å": 1.1, "film's_largest_move_Å": 2.3}, {"top_eV": 2.73, "neighbours_at_the_top_Å": "N 2.35, Si 2.52, O 2.65", "next_site_eV": 2.67, "neighbours_there_Å": "O 2.53, N 2.55, Si 2.57", "guest_moves_Å": 1.8, "film's_largest_move_Å": 0.8}], "film's_bonds_changed_at_the_end": {"broken": {"Si–N": 1}, "made": {"Si–C": 1}}, "lasting_change_in_the_film_eV": 0.0}}}, "doubts": ["Some of these results are doubtful; see the notes after them."], "notes_on_the_results": {"doubts": ["In cell 2 the guest leaves the film damaged, so a lower way probably exists, which may be a collective one.", "At the highest top in cell 3, the state in r²SCAN, r²SCAN+rVV10, PBEsol, HSE06 and DD-PBE0 has opposite spins on different atoms, but the structure was found without spin."]}, "run_times": ["further relaxations at one charge, in r²SCAN at the searches' cutoff, in our DFT code, 3 runs (123 atoms): 86 to 97 s each on one H100.", "a stretch of the search for hops, in r²SCAN at the searches' cutoff, in our DFT code, 5 runs (123 atoms): 395 to 1,829 s each on one H100.", "single points in r²SCAN, with the search for lower states, in our DFT code, 9 runs (122 to 123 atoms): 63 to 1,339 s each on 8 vCPUs (AMD EPYC 9755).", "single points in r²SCAN, then r²SCAN+rVV10, then PBEsol, with the search for lower states, in our DFT code, 6 runs (123 atoms): 141 to 509 s each on 8 vCPUs (AMD EPYC 9755).", "single points in HSE06, then DD-PBE0, with the search for lower states, in our DFT code, 6 runs (123 atoms): 34 to 55 s each on one H100.", "relaxations of the film with the guest taken out, in r²SCAN at the searches' cutoff, in our DFT code, 3 runs (122 atoms): 447 to 589 s each on 4 vCPUs (AMD EPYC 9755).", "searches for saddles and their ends with a learned potential, and not DFT, 2 runs (123 atoms): 313 to 354 s each on one shared H100.", "saddles from proposed paths, in r²SCAN at the searches' cutoff, in our DFT code (123 atoms): 78 s on one H100.", "bands that could complete a lower chain, in r²SCAN at the searches' cutoff, in our DFT code (123 atoms): 80 s on one H100."]}